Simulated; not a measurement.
{"formula": "MnAs2S4", "space_group": "C2/m", "property": "phonon spectrum", "method": {"name": "harmonic phonons by finite displacements in r²SCAN+rVV10", "program": "The DFT code for the forces and phonopy 4.13 for the interpolation, with our own scripts for the force constants and sums", "known_error": "In our tests of r²SCAN on magnetic insulators, mostly with a U, the highest optical frequency at Γ, without any longitudinal shift, was typically 1% from the measured one and at worst 35% (17 crystals), and the entropy, which lacks the spins' part, up to 22% too low (4)."}, "notes": ["The force constants are from frozen waves at 6 distinct wavevectors, on a superlattice that is at least 7 Å across.", "The LO–TO splitting is from Born charges and ε∞ found by perturbation theory with PBEsol+U, on the crystal as relaxed in PBEsol+U, with a U of 3.9 eV on Mn, so the longitudinal modes and the highest frequency are less sure than the rest.", "The optical frequencies at Γ are without the shift of the longitudinal modes.", "The sums over the modes are given whether or not the crystal survives to each temperature, and leave out anharmonicity, thermal expansion and the spins' part.", "An instability between the calculated wavevectors could be missed, as could a weak one to a uniform strain.", "The Debye temperature is that of a Debye spectrum with the same mean frequency, and can lie far from the usual one, which rests on the sound waves.", "The dispersion's lines are in the reciprocal axes of the conventional cell, and run from Γ up to the wave that doubles the primitive cell. A point with * is interpolated, which is least sure for the lowest branches, and can make a real mode imaginary. At ζ = 0 the longitudinal modes have their shift for that direction. On a superlattice under 10 Å across, a low mode with * can be off by half or more, as one was in our test of HfVGe. Here the interpolation may well make the lowest modes too soft.", "Wavevectors q are in the reciprocal axes of the conventional cell.", "The remaining notes are on the crystal's structure and ground state.", "Without a U, the gap in r²SCAN+rVV10 of a compound with moments on an open d shell can be several times too narrow.", "r²SCAN+rVV10 can choose the wrong magnetic order, or give one to a crystal that really has none."], "caution": "Some of these results are doubtful; see the notes after them.", "values": {"has_imaginary_modes": null, "highest_frequency_cm-1": 377, "optical_frequencies_at_gamma_cm-1": [9, 36, 54, 68, 78, 86, 90, 92, 94, 105, 110, 110, 116, 155, 163, 164, 169, 175, 183, 190, 191, 206, 208, 211, 214, 218, 223, 232, 248, 263, 270, 314, 322, 323, 328, 338, 353, 361, 375], "highest_longitudinal_frequency_at_gamma_cm-1": 377, "frequencies_at_zone_boundary_cm-1": {"q = (0, 0, 1/2)": [7, 7, 25, 25, 34, 36, 68, 78, 86, 87, 97, 98, 105, 110, 111, 112, 155, 164, 164, 168, 175, 187, 187, 191, 208, 208, 211, 214, 218, 223, 232, 249, 263, 270, 322, 323, 328, 330, 340, 352, 370, 377], "q = (1, 0, 0)": [29, 41, 54, 56, 60, 63, 65, 68, 85, 91, 97, 102, 104, 108, 110, 112, 145, 155, 164, 175, 175, 185, 193, 194, 200, 202, 204, 205, 224, 229, 268, 269, 273, 281, 307, 315, 329, 337, 343, 353, 361, 371], "q = (1, 0, 1/2)": [36, 36, 56, 57, 59, 60, 65, 68, 88, 91, 95, 99, 102, 104, 114, 115, 150, 150, 164, 175, 175, 185, 194, 194, 200, 202, 203, 206, 224, 229, 266, 269, 274, 281, 309, 312, 335, 336, 340, 352, 362, 371], "q = (1/2, 1/2, 0)": [75, 77, 79, 83, 87, 89, 96, 100, 111, 112, 112, 115, 147, 148, 151, 153, 164, 174, 176, 178, 185, 190, 192, 207, 216, 221, 223, 230, 253, 257, 258, 266, 267, 271, 272, 274, 275, 280, 339, 340, 352, 353], "q = (1/2, 1/2, 1/2)": [75, 77, 80, 82, 88, 89, 96, 98, 110, 111, 115, 115, 147, 148, 150, 153, 164, 174, 176, 179, 186, 190, 191, 208, 219, 220, 221, 230, 254, 255, 262, 263, 267, 271, 272, 274, 275, 281, 339, 339, 352, 353]}, "dispersion_cm-1": {"(ζ, 0, 0)": {"ζ = 0": [0, 0, 0, 9, 37, 57, 68, 78, 88, 90, 92, 94, 105, 110, 110, 116, 155, 163, 164, 169, 175, 186, 190, 191, 208, 211, 214, 215, 218, 223, 244, 263, 269, 270, 319, 323, 328, 335, 338, 353, 366, 376], "ζ = 1/2*": [28, 34, 36, 39, 50, 55, 66, 76, 78, 84, 99, 104, 104, 108, 110, 116, 154, 160, 160, 173, 179, 183, 185, 195, 204, 208, 209, 213, 221, 226, 255, 267, 269, 276, 313, 315, 334, 334, 340, 353, 363, 374], "ζ = 1": [29, 41, 54, 56, 60, 63, 65, 68, 85, 91, 97, 102, 104, 108, 110, 112, 145, 155, 164, 175, 175, 185, 193, 194, 200, 202, 204, 205, 224, 229, 268, 269, 273, 281, 307, 315, 329, 337, 343, 353, 361, 371]}, "(0, ζ, 0)": {"ζ = 0": [0, 0, 0, 10, 36, 54, 68, 78, 86, 90, 92, 94, 107, 110, 115, 116, 155, 164, 169, 175, 183, 190, 191, 206, 208, 211, 214, 218, 222, 232, 248, 263, 270, 296, 314, 322, 323, 328, 338, 353, 361, 375], "ζ = 1/2*": [76, 77, 80, 82, 86, 90, 96, 99, 111, 112, 116, 117, 137, 140, 158, 161, 164, 168, 173, 180, 182, 190, 202, 213, 214, 219, 220, 230, 250, 254, 263, 265, 269, 269, 273, 274, 276, 280, 339, 339, 352, 353], "ζ = 1": [29, 41, 54, 56, 60, 63, 65, 68, 85, 91, 97, 102, 104, 108, 110, 112, 145, 155, 164, 175, 175, 185, 193, 194, 200, 202, 204, 205, 224, 229, 268, 269, 273, 281, 307, 315, 329, 337, 343, 353, 361, 371]}, "(0, 0, ζ)": {"ζ = 0": [0, 0, 0, 9, 39, 54, 68, 78, 86, 90, 93, 94, 105, 110, 110, 116, 155, 163, 164, 169, 175, 184, 190, 191, 207, 209, 211, 214, 218, 223, 232, 249, 263, 270, 322, 323, 328, 333, 338, 353, 372, 376], "ζ = 1/4*": [4, 9, 13, 18, 35, 49, 68, 78, 85, 89, 94, 97, 105, 110, 110, 114, 155, 163, 164, 169, 175, 185, 189, 191, 207, 209, 211, 214, 218, 223, 232, 249, 263, 270, 322, 323, 328, 331, 339, 353, 371, 377], "ζ = 1/2": [7, 7, 25, 25, 34, 36, 68, 78, 86, 87, 97, 98, 105, 110, 111, 112, 155, 164, 164, 168, 175, 187, 187, 191, 208, 208, 211, 214, 218, 223, 232, 249, 263, 270, 322, 323, 328, 330, 340, 352, 370, 377]}}, "density_of_states": {"bin_width_cm-1": 20, "percent_of_modes": [1, 3, 3, 7, 9, 7, 5, 5, 9, 6, 8, 7, 5, 9, 3, 3, 4, 5, 2]}, "mean_frequency_cm-1": 189, "mean_frequency_by_element_cm-1": {"Mn": 145, "As": 145, "S": 223}, "debye_temperature_of_the_mean_frequency_K": 363, "widest_gap_cm-1": 0, "zero_point_energy_meV_per_atom": 35.2, "vibrational_free_energy_meV_per_atom": {"50 K": 35, "100 K": 31, "200 K": 13, "298 K": -16, "600 K": -145, "1000 K": -376}, "vibrational_entropy_J_per_K_mol_atoms": {"50 K": 3.8, "100 K": 10.9, "200 K": 23.3, "298 K": 32.1, "600 K": 48.8, "1000 K": 61.4}, "isochoric_heat_capacity_J_per_K_mol_atoms": {"50 K": 6.5, "100 K": 14.2, "200 K": 21.0, "298 K": 23.0, "600 K": 24.4, "1000 K": 24.8}, "isochoric_specific_heat_at_298_K_J_per_g_K": 0.483, "mean_on_site_force_constant_N_per_m": {"Mn": 83, "As": 132, "S": 106}, "rms_displacement_along_one_axis_at_298_K_Å": null, "rms_displacement_along_one_axis_at_0_K_Å": null, "rms_displacement_by_axis_at_298_K_Å": null}, "structure": {"cell": {"a": 12.737, "b": 3.573, "c": 14.489, "beta": 115.61}, "sites": [["Mn", "2a", 0, 0, 0], ["Mn", "2c", 0, 0, 0.5], ["As", "4i", 0.2435, 0, 0.3805], ["As", "4i", 0.3643, 0, 0.1247], ["S", "4i", 0.0043, 0, 0.1768], ["S", "4i", 0.1746, 0, 0.6783], ["S", "4i", 0.3426, 0, 0.9613], ["S", "4i", 0.3866, 0, 0.5433]], "relaxed_in": "r²SCAN+rVV10", "starting_structure": "a guess, made by putting other elements into a known structure and scaling its cell"}, "ground_state": {"method": "r²SCAN+rVV10", "program": "dft", "energy_above_hull_meV_per_atom": 30, "magnetic_order": "antiferromagnetic"}, "notes_on_the_results": {"notes": ["No mode is imaginary at the wavevectors that were calculated. Between them the interpolation dips to 26i cm⁻¹ in a few modes, which is probably its own error.", "The mode of 7 cm⁻¹ at q = (0, 0, 1/2) is within the calculation's noise of zero, and so might be imaginary.", "The zone's boundary is listed only where a wave doubles the cell. The softest mode there has 47% of its kinetic energy on As, 37% on S and 16% on Mn, and moves the atoms mostly along b.", "The spectrum has no gap wider than 6 cm⁻¹.", "The displacements are unsettled and may be far off, and the sums at 50 to 200 K are less sure than the rest, since they rest on the longest waves, which the interpolation makes too soft.", "The forces are those of its calculated antiferromagnetic order at 0 K."]}, "run_times": {"this_property": ["r²SCAN+rVV10 single point, 122 runs (spin-polarised): from 40 s (28 atoms, 108 k-points) to 5.0 min (56 atoms, 54 k-points) on 16 vCPUs, summing to 5.1 h.", "PBEsol+U single point (28 atoms, 21 k-points, spin-polarised): 24 s on 4 vCPUs (AMD EPYC).", "PBEsol+U relaxation, 2 runs (28 atoms, spin-polarised): 21 s (80 k-points, 2 steps) and 39 s (40 k-points, 9 steps) on 16 vCPUs (AMD EPYC).", "PBEsol+U single point with band energies, 3 runs (28 atoms, 80 k-points, spin-polarised): from 28 s (bands at 25 k-points) to 45 s (bands at 52 k-points) on 16 vCPUs (AMD EPYC), summing to 1.9 min.", "PBEsol+U DFPT permittivity and Born charges with their ground state (28 atoms, 48 k-points, further k-points of its own for the field's response, spin-polarised): 2.4 min on 16 vCPUs (AMD EPYC).", "phonopy, phonon spectrum and thermal properties from given force constants (14 atoms): 5 s on 4 vCPUs (AMD EPYC).", "phonopy, phonon density of states from given force constants (14 atoms): 3 s on 4 vCPUs (AMD EPYC).", "phonopy, phonon dispersion from given force constants (14 atoms): 1 s on 4 vCPUs (AMD EPYC).", "Together these used 83 vCPU-hours."]}}